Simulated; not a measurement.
{"formula": "RaPoO3", "space_group": "P2_1/m", "property": "relaxed structure and formation energy", "method": {"name": "r²SCAN+rVV10", "program": "our DFT code", "known_error": "On layered crystals in our tests, it missed measured formation enthalpies by 0.08 eV per atom and volumes by 1.9% on average."}, "notes": ["The values with spin–orbit coupling rest on a further run, with no atom moved. All the others leave it out. In our tests on six compounds, our DFT code and VASP differed by 0.01 eV per atom on average in the coupling's effect on the formation energy.", "The hull is built from a list of measured and predicted phases of these elements, in the same method. Most of those were relaxed by a learned potential and then loosely by DFT, which in a few left the potential's cell as it was.", "Without spin–orbit coupling, which lowers free atoms of Tl, Pb, Bi and Po, the cohesive energy is too high.", "The density takes Po's mass number as 209.", "A label such as O1 counts that element's sites, in the structure's order.", "The formation energy is relative to bcc Ra, simple cubic Po and O₂ molecules.", "Nearly all the compounds of Po and Ra from which the hull is built are copies of like elements' compounds, so a missing competing phase is likelier than usual.", "Polonium and radium have no stable isotopes, so this crystal is radioactive.", "With spin–orbit coupling a gap in r²SCAN+rVV10 is usually too narrow, so it needn't be nearer the real one than the gap without."], "caution": "Some of these results are doubtful; see the notes after them.", "structure": {"cell": {"a": 4.459, "b": 6.333, "c": 7.354, "beta": 106.06}, "sites": [["Ra", "2e", 0.1701, 0.25, 0.3306], ["Po", "2e", 0.4253, 0.25, 0.8678], ["O", "2e", 0.8987, 0.25, 0.9006], ["O", "4f", 0.3301, 0.0158, 0.6816]], "relaxed_in": "r²SCAN+rVV10", "before_relaxation": {"source": "a guess, made by putting other elements into another crystal's structure, with its cell estimated from like compounds, by learned potentials and a fit to DFT's volumes", "space_group": "P2_1/m", "cell": {"a": 4.365, "b": 6.472, "c": 7.472, "beta": 103.93}, "sites": [["Ra", "2e", 0.1924, 0.25, 0.3491], ["Po", "2e", 0.3795, 0.25, 0.8621], ["O", "2e", 0.8875, 0.25, 0.8793], ["O", "4f", 0.311, 0.0202, 0.6745]]}}, "values": {"formation_energy_eV_per_atom": -1.923, "energy_above_hull_meV_per_atom": 64, "cohesive_energy_eV_per_atom": 4.46, "band_gap_eV": 2.3, "gap_is_direct": false, "least_direct_gap_eV": 2.32, "density_g_per_cm3": 8.04, "volume_Å3_per_atom": 19.95, "magnetic_order": "none", "formation_energy_with_spin_orbit_eV_per_atom": -1.815, "band_gap_with_spin_orbit_eV": 2.16, "least_direct_gap_with_spin_orbit_eV": 2.18, "dimensions_of_bonding": 3, "is_polar": false, "nearest_neighbours_Å": {"Po–O": 1.98, "Ra–O": 2.78}, "neighbours": {"Ra": "7 O at 2.78 to 3.06 Å [2 more O at 3.57 Å]", "Po": "4 O (2 at 1.98, 1 at 2.06 and 1 at 2.43 Å) [PoO₄, with angles of 92, 96, 97 and 168°]", "O1": "2 Po at 2.06 and 2.43 Å (168° apart) and 1 Ra at 3.06 Å", "O2": "1 Po at 1.98 Å and 3 Ra (1 at 2.78, 1 at 2.81 and 1 at 2.89 Å)"}, "shortest_distances_of_other_pairs_Å": {"Po–Po": 3.68, "Ra–Po": 3.8}, "lowest_mixture_of_other_formulas": [{"formula": "Ra3Po4O11", "space_group": "P-1", "share_of_atoms": 0.514, "formation_energy_eV_per_atom": -1.808, "structure_is_by_analogy": true}, {"formula": "Ra4Po3O10", "space_group": "Fmm2", "share_of_atoms": 0.486, "formation_energy_eV_per_atom": -2.071, "structure_is_by_analogy": true}], "energy_above_that_mixture_meV_per_atom": 13}, "notes_on_the_results": {"notes": ["DFT reaches this structure both by itself and after a learned potential has taken the relaxation's first steps. No distortion of lower symmetry was looked for, except any that an order of spins or orbitals brings, so the crystal may be unstable against one.", "Through its 7 O, Ra shares edges with 6 Ra and 1 Po, and corners with 6 Po. Through its 4 O, Po shares an edge with 1 Ra, and corners with 6 Ra and 2 Po (Po–O–Po 168°).", "The crystal's strongest bonds, judged by their lengths, formed layers before its relaxation, and now form a three-dimensional network. A bond that joins them, Ra–O, has shortened from 3.44 to 3.06 Å.", "The crystal lies 64 meV per atom above another structure of this formula, one built by analogy with a form of BaPbO₃, in space group I4/mcm. That structure has a formation energy of −1.986 eV per atom and 17.3 Å³ per atom, and is listed with 10 atoms in its primitive cell. On its own mesh of k-points, that structure's gap is 0.2 eV in r²SCAN+rVV10 (a full calculation, which looks between those k-points, may find it up to 1 eV narrower, or closed).", "The relaxed crystal is itself among the listed phases, one built by analogy with a form of BaTeO₃.", "No moments survive from a start with parallel spins.", "The band gap is indirect, from the zone-boundary point k = (0.5, 0, 0) to the zone-boundary point k = (0.5, 0, −0.5). The least direct gap lies at the zone-boundary point k = (0.5, 0, 0). Here k is in the reciprocal axes of the conventional cell.", "Spin–orbit coupling narrows the gap in r²SCAN+rVV10 little, if at all. In our tests on such compounds of Pb, Bi or Po, that gap was typically 20 to 30% narrower than HSE06's, which may itself be too wide."]}, "run_times": {"relaxation_and_ground_state": ["The learned potential PET-MAD, first guess at the structure, which DFT may not use (10 atoms): 12 s on 4 vCPUs (Intel Xeon).", "Our DFT code, r²SCAN+rVV10 single point, 3 runs (10 atoms): from 12 s (36 k-points) to 83 s (54 k-points, spin-polarised) on 4 vCPUs, summing to 2.1 min.", "Our DFT code, r²SCAN+rVV10 single point (10 atoms, 200 k-points): 12 s on 16 vCPUs (Intel Xeon).", "Our DFT code, r²SCAN+rVV10 relaxation, 3 runs (10 atoms, 54 k-points): from 7 s (2 steps) to 2.2 min (24 steps) on 16 vCPUs, summing to 4.4 min.", "Our DFT code, r²SCAN+rVV10 relaxation (10 atoms, 36 k-points, 8 steps): 2.6 min on 4 vCPUs (Intel Xeon).", "Our DFT code, r²SCAN+rVV10 single point with band energies (10 atoms, 54 k-points, bands at 121 k-points): 25 s on 16 vCPUs (Intel Xeon).", "Our DFT code, r²SCAN+rVV10 single point with band energies, 3 runs (10 atoms, 54 k-points): from 13 s to 34 s (both of those: bands at 20 k-points) on 4 vCPUs, summing to 65 s.", "Our DFT code, r²SCAN+rVV10+SOC single point with band energies, 2 runs (10 atoms, 36 k-points): 49 s (bands at 16 k-points) and 7.5 min (with a search for the band edges over many further k-points) on 16 vCPUs (Intel Xeon).", "Together these used 4.0 vCPU-hours."]}}